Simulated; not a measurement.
{"formula": "CaBi4Si3O13", "space_group": "P6_3", "property": "spin–orbit splittings at the band edges", "method": {"name": "r²SCAN with spin–orbit coupling", "program": "dft", "known_error": "In our tests on 11 semiconductors with no atom heavier than tellurium, r²SCAN's split-off energies were typically 5% under the measured ones (in Carrier and Wei, arXiv:cond-mat/0403409), while its gaps are usually too narrow, and its spin splittings have had only one test against measurement (Sakano et al., arXiv:1205.3005)."}, "notes": ["The bands, and so the gap, were made self-consistent with spin–orbit coupling, with no atom moved.", "Coordinates of k are in the reciprocal axes of the conventional cell.", "The remaining notes are on the crystal's structure and ground state.", "With spin–orbit coupling a gap in r²SCAN is usually too narrow, so it needn't be nearer the real one than the gap without."], "caution": "The crystal's structure or ground state is in some doubt; see the notes after the results.", "values": {"r²SCAN_gap_without_the_coupling_eV": 3.99, "r²SCAN_gap_with_the_coupling_eV": 3.27, "valence_top_at": "near k = (0.5, 0, 0.42)", "conduction_bottom_at": "near k = (0.08, 0.21, 0)", "valence_spin_splitting_meV": 12, "conduction_spin_splitting_meV": 110}, "structure": {"cell": {"a": 9.638, "c": 7.073}, "sites": [["Ca", "2b", "1/3", "2/3", -0.0031], ["Bi", "2b", "1/3", "2/3", 0.4762], ["Bi", "6c", 0.0167, 0.2409, 0.7284], ["Si", "6c", 0.0259, 0.6194, 0.7608], ["O", "2a", 0, 0, 0.1712], ["O", "6c", 0.0759, 0.7428, 0.9411], ["O", "6c", 0.0928, 0.7469, 0.5828], ["O", "6c", 0.1272, 0.5265, 0.7651], ["O", "6c", 0.1649, 0.5032, 0.2512]], "relaxed_in": "r²SCAN", "starting_structure": "a guess, made by putting other elements into another crystal's structure, and relaxing or resizing it with learned potentials"}, "ground_state": {"method": "r²SCAN", "program": "dft", "energy_above_hull_meV_per_atom": 9, "magnetic_order": "none"}, "notes_on_the_results": {"notes": ["Without the coupling, neither edge is a threefold level that lies clear of the other bands, so no split-off energy is given.", "Spins at the valence edge: the band's two branches lie 12 meV apart. The edge lies 0.074 Å⁻¹ from L, where time reversal makes them meet, and 27 meV higher than the band there. That is more than the splitting, so the edge has been moved by something else, and no linear coefficient describes it.", "Spins at the conduction edge: the band's two branches lie 110 meV apart. The edge lies 0.196 Å⁻¹ from Γ, where time reversal makes them meet, and 58 meV lower than the band there. The mean of the two branches is lower at the edge too, and without the coupling the edge already lies 0.38 Å⁻¹ from Γ. So it has been moved by something besides the splitting, and no linear coefficient describes it. Close to Γ the band's branches part by 2αk, with α of 0.40 eV Å in every direction, which doesn't count as the edge's.", "The remaining notes are on the crystal's structure and ground state.", "The ground state's band edges weren't searched for again with spin–orbit coupling, so its gap with that may be too wide.", "Without spin–orbit coupling, a wide gap in r²SCAN of an oxide of Bi is typically within about 10% of the measured edge of absorption."]}, "run_times": {"this_property": ["r²SCAN+SOC single point with band energies (42 atoms, 36 k-points, with a search for the band edges over many further k-points): 2.8 min on 16 vCPUs (AMD EPYC)."]}}